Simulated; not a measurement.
{"formula": "Ga5O7(OH)", "space_group": "P6_3mc", "property": "orbital make-up of the electronic states", "method": {"name": "r²SCAN, with Löwdin's projections of the states", "program": "our DFT code", "known_error": "In our tests on 61 crystals, our DFT code and VASP agreed within 0.05 eV on a centre and 1 point on a share nine times in ten, but another choice of orbitals often changes a share by 10 to 60% of itself, and typically moves a centre by 0.1 eV, or by 0.3 for an early metal's d and 0.7 for a metal's p."}, "notes": ["Our DFT code projects the states on free atoms' orbitals, made orthogonal by Löwdin's method, and our own script averages over energy, so counts and shares are approximate.", "A shell's centre is the mean energy of the middle 80% of its filled states, over all its element's atoms, and its marks are the means around their 10% and 90% points. Its count includes its share of the bonds, so a formally empty shell has one too.", "What a shell has below the lowest energy that is counted, as in the 2s bands of N, O and F, is left out, so its count can be short.", "Energies are from the valence-band top, and states are counted down to −12 eV, or −17 for Ga 4s. A shell may have gaps between its marks, so its centre is a mean and needn't be a level. Weight in a distant band can pull a mark far out, and the centre too.", "The shares of the highest filled and the lowest empty state are means over any states that are degenerate with them. Those within 0.3 eV can differ, since a flatter band nearby can outweigh that state.", "The rest of the states lies in shells that aren't named, such as most elements' outer s, or in no orbital, as between the atoms.", "The remaining notes are on the crystal's structure and ground state.", "The gap in r²SCAN is typically 20 to 30% too narrow, by our tests."], "structure": {"cell": {"a": 5.824, "c": 9.063}, "sites": [["Ga", "2b", "1/3", "2/3", 0], ["Ga", "2b", "1/3", "2/3", 0.3829], ["Ga", "6c", 0.1661, 0.8339, 0.6795], ["O", "2a", 0, 0, 0.0579], ["O", "2b", "1/3", "2/3", 0.7912], ["O", "6c", 0.165, 0.835, 0.2826], ["O", "6c", 0.4849, 0.5151, 0.5433], ["H", "2a", 0, 0, 0.4502]], "relaxed_in": "r²SCAN", "starting_structure": "a calculated one from the Materials Cloud three-dimensional crystals database, as copied in the data set Massive Atomic Diversity"}, "values": {"filled_shells": {"Ga 4s": {"electrons_per_atom": 0.5, "centre_eV": -5.75, "lower_mark_eV": -7.6, "upper_mark_eV": -3.4}, "Ga 4p": {"electrons_per_atom": 0.7, "centre_eV": -3.59, "lower_mark_eV": -5.9, "upper_mark_eV": -1.7}, "O 2p": {"electrons_per_atom": 4.9, "centre_eV": -2.62, "lower_mark_eV": -6.0, "upper_mark_eV": -0.4}, "H 1s": {"electrons_per_atom": 0.3, "centre_eV": -6.81, "lower_mark_eV": -7.7, "upper_mark_eV": -3.1}}, "shares_within_0.3_eV_of_the_valence_band_top_percent": {"O 2p": 97, "the rest": 2}, "shares_within_0.3_eV_of_the_conduction_band_bottom_percent": {"Ga 4s": 57, "O 2p": 5, "Ga 4p": 3, "H 1s": 2, "the rest": 32}, "shares_of_the_highest_filled_state_percent": {"O 2p": 98, "the rest": 1}, "shares_of_the_lowest_empty_state_percent": {"Ga 4s": 62, "H 1s": 3, "O 2p": 1, "Ga 4p": 1, "the rest": 34}}, "ground_state": {"method": "r²SCAN", "program": "our DFT code", "energy_above_hull_meV_per_atom": 10, "magnetic_order": "none"}, "run_times": {"this_property": ["Our DFT code, r²SCAN single point with density of states (28 atoms, 75 k-points, 726-point k-mesh for the density of states): 37 s on 16 vCPUs (AMD EPYC)."]}}